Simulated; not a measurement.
{"formula": "GdScS3", "space_group": "Pnma", "property": "the band gap in LAK, TASK, mTASK or HLE17, semilocal stand-ins for a hybrid", "method": {"name": "a meta-GGA made for gaps, starting from the crystal as relaxed in r²SCAN", "program": "VASP 6.6.1", "settings": {"functional": "TASK"}, "run_in": "TASK", "in_general": "Each meta-GGA is self-consistent on the ground state's structure and magnetic order, without spin–orbit coupling. Against measured gaps, our mean signed errors for s–p semiconductors and for insulators over 4.5 eV were: TASK +0.1 and −0.5 eV, mTASK +0.4 and +0.5, LAK −0.2 and −2.4, HLE17 −0.3 and −1.7, and r²SCAN −0.6 and −2.5. All were low for oxides with empty d shells, and TASK averaged −0.7 in oxides and fluorides. VASP gives the levels, and our own scripts find the band edges. Any check in GPAW calls Libxc through a wrapper of our own for LAK and HLE17, and makes some of its PAW files afresh.", "caveats": ["In an insulator, potentials of this kind put the f levels of Gd too near the Fermi level. So a real gap that involves them usually comes out too small, and is often missing where the shell holds electrons."]}, "notes": ["In an insulator, potentials of this kind put the f levels of Gd too near the Fermi level. So a real gap that involves them usually comes out too small, and is often missing where the shell holds electrons."], "values": {"band_gap_in_TASK_in_eV": 2.62, "excess_of_the_least_direct_gap_over_the_band_gap_in_TASK_in_eV": 0}, "structure": {"cell": {"a": 7.055, "b": 9.525, "c": 6.418}, "sites": [["Gd", "4c", 0.0993, 0.25, 0.4611], ["Sc", "4a", 0, 0, 0], ["S", "4c", 0.4549, 0.25, 0.6396], ["S", "8d", 0.1855, 0.5681, 0.6769]], "relaxed_in": "r²SCAN", "starting_structure": "a measured one from the Crystallography Open Database"}, "notes_on_the_results": {"notes": ["Band gap in TASK, by VASP, on the structure and in the magnetic order that r²SCAN gave: 2.62 eV, direct, at Γ.", "Band gap in r²SCAN itself, by our DFT code in the ground state: 2.09 eV, direct, at Γ.", "Moments within atomic spheres in TASK: Gd 7.00 μB (r²SCAN has 6.97)."]}, "run_times": {"this_calculation": ["VASP, TASK ground state and band-edge search, including its r²SCAN start (20 atoms, 24 k-points, spin-polarised): 2.3 h on 16 vCPUs (AMD EPYC)."]}}